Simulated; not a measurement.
{"formula": "GdZn2", "space_group": "Imma", "property": "Mössbauer parameters", "of": {"nucleus": "155Gd"}, "method": {"name": "r²SCAN", "program": "dft", "known_error": "In our tests its isomer shifts missed 17 measured ones by 0.02 mm/s on average, of a range of 0.7."}, "notes": ["The parameters are for atoms at rest. Velocities are for the γ ray of 86.5 keV. The coupling is eQVzz, for the ground level's tabulated quadrupole moment Q of +1270 mb (Stone, IAEA, INDC(NDS)-0833, 2021).", "The isomer shift is against a source in SmPd₃, from the density at the nucleus by a straight line that is fitted to the measured shifts of 17 sites. Thirteen of those sites are in closely related silicides, and none is in an oxide. In our tests on three metals, Vzz was 0.4 to 1.6 times the measured one.", "Spin–orbit coupling is left out, which can move the gradients at and beside Gd. In our tests it moved some heavy elements' by next to nothing, and Bi's in Bi₂Se₃ by over half.", "The gradients are those of the magnetic state, whose order, uneven filling of the orbitals or slight distortion can give a site a gradient or an asymmetry that the structure's symmetry forbids.", "The remaining notes are on the crystal's structure and ground state.", "r²SCAN can choose the wrong magnetic order in a metal."], "structure": {"cell": {"a": 4.45, "b": 7.131, "c": 7.607}, "sites": [["Gd", "4e", 0, 0.25, 0.0319], ["Zn", "8h", 0, 0.044, 0.6657]], "relaxed_in": "r²SCAN", "starting_structure": "a calculated one from the Materials Project"}, "values": {"sites": {"Gd": {"isomer_shift_mm_per_s": 0.38, "quadrupole_coupling_mm_per_s": -2.46, "Vzz_1e21_V_per_m2": -5.59, "asymmetry": 0.48, "Vzz_axis": "along b"}}}, "ground_state": {"method": "r²SCAN", "program": "dft", "energy_above_hull_meV_per_atom": 0, "magnetic_order": "ferromagnetic"}, "notes_on_the_results": {"notes": ["No hyperfine field is given, since in our tests at Eu and Gd its contact part was 3 to 8 times the whole measured field."]}, "run_times": {"this_property": ["r²SCAN single point with electric field gradients, 2 runs (6 atoms, spin-polarised): 47 s (2,048 k-points) and 60 s (3,456 k-points) on 16 vCPUs (AMD EPYC)."]}}